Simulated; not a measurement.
{"step": "SiIN(CH3)2* → N(CH3)2* + SiI*", "face": "TiSi(210)", "about": "Part of a network of reactions for the thermal atomic layer deposition of TiSi on itself. The slab was cut from the crystal at rev-vdW-DF2's lattice (a = 6.520, b = 3.632, c = 4.994 Å), and is 8.2 Å thick, with its lowest 56% of atoms held and Si outermost. In rev-vdW-DF2 it had the lowest surface energy of 38 endings of 9 low-index faces that aren't polar, each in its smallest cell, at chemical potentials midway between those of the film's equilibria with its two neighbouring solids. In rev-vdW-DF2's tests of this slab with Cl, CO and an adatom, a finer k-mesh than the energies' moved an energy of adsorption by up to 0.005 eV (0.3%), a wider cell (where the site was the same) by 0.006 eV (0.4%), and more held layers by 0.03 eV (1.6%), where the percentages are of those energies' mean size.", "method": "Plane-wave PAW DFT in our DFT code. rev-vdW-DF2 made the structures and vibrations, from starts that learned potentials proposed, and r²SCAN+rVV10, optB88-vdW and RPBE are single points on those structures. optB88-vdW is close kin to rev-vdW-DF2, so their agreement shows little, and RPBE has no dispersion, so it binds large fragments too weakly. A star marks what is adsorbed. Each fragment is alone in its cell on a clean face, where a film that grows is crowded and rough. Energies are electronic, with no zero-point energy unless they say so. The slab is Ti32Si32, with its lowest 36 atoms held, in a cell of 0.97 nm² by 25 Å, with a dipole correction. Its k-mesh is 2×2 shifted for structures and 3×3 shifted for energies, which are extrapolated from a Gaussian smearing of 0.2 eV. Each energy had a search for lower electronic states. rev-vdW-DF2's also tested for a magnet, and the other methods have spin only where it found one. Wavenumbers are with the slab held still, so by the reduced mass the stretch of a bond to one of its atoms is too low, by up to about half where that atom is much the lighter. Reactants and products are each at their lowest found, and apart, from runs that aren't among those timed here. Atoms count as bonded within 1.22 times the sum of their covalent radii plus 0.1 Å, and hollows of different stacking aren't told apart.", "search": "The learned potential PET-MAD began 18 scans and 40 guesses with the bonds half made, and refined the lowest, which it also tried at 24 other places. Another learned potential climbed from 32 copies of the lowest tops. DFT tried 2 of the lowest paths, and a lower one may exist. Moves between sites and conformers are taken to be faster than the step. One calculator jumped between all these structures, which is the likely cause of any warning on its trajectory's energy.", "known_errors": ["Against 15 barriers of small molecules on Ru, Rh, Ir and NiAl, derived from measurements (three are those of functionals that match molecular beams, one of them RPBE), the mean absolute error was 0.41 eV (46% of the mean size) in rev-vdW-DF2, 0.50 (55%) in r²SCAN+rVV10, 0.35 (39%) in optB88-vdW and 0.16 (18%) in RPBE. On average rev-vdW-DF2 put the 7 from the gas 0.56 eV (77%) too low, the 5 splittings on the surface 0.29 eV (31%) too low and the 3 recombinations 0.28 eV (22%) too high. In rev-vdW-DF2, 29 differences between them of over 0.2 eV (0.87 on average) were 58% off, and 86% had the right sign. So rev-vdW-DF2 missed our pass mark (0.2 eV and 25%, with differences under 50% off and 85% right in sign). RPBE met it. Trends between faces are barely tested. No measured case had a halogen, a precursor or a large ligand, or was on Mo or a silicide.", "A random 162 steps were searched again on PET-MAD alone, about three times as hard and from another seed. In rev-vdW-DF2 its top was over 0.1 eV lower (about 14% of a typical barrier) in 24, and that much higher in 11. Only 10 of the lower ones were converged saddles that lead to the products, and those were at most 0.5 eV lower.", "As a test of the program alone, VASP made r²SCAN+rVV10 single points on the same structures for 1099 steps of smaller fragments without spin. Its barriers differed from our DFT code's by a mean 0.004 eV (0.6% of their mean size), and by at most 0.03."], "outcome": "The top is a saddle that was converged on DFT's forces, with a negative curvature along its mode. DFT relaxations from its two sides gave the structures before and after it. Those could stop at 0.05 eV/Å, so either may be a shelf and no true minimum.", "top_above_the_reactants_eV": {"rev-vdW-DF2": 0.9, "r²SCAN+rVV10": 1.04, "optB88-vdW": 0.85, "RPBE": 0.8, "range": "0.24 eV, 27% of their mean size (0.19 eV without RPBE)"}, "reaction_energy_eV": {"rev-vdW-DF2": 0.57, "r²SCAN+rVV10": 0.63, "optB88-vdW": 0.61, "RPBE": 0.55, "range": "0.08 eV, 14% of their mean size (0.06 eV without RPBE)", "signs": "agree"}, "rates": {"about": "By transition-state theory, at kT/h over the highest in free energy of the top and the two sides, with no tunnelling, diffusion or count of equivalent paths. Where two fragments meet, a constant is per site, and is to be multiplied by both coverages. The adsorbate's atoms vibrate harmonically on a rigid slab, with imaginary modes and those under 50 cm⁻¹ raised to that, which understates the entropy of what is loosely bound.", "°C": [200, 300, 400], "forward": {"rev-vdW-DF2_zero_point_change_to_the_top_eV": -0.06, "rev-vdW-DF2_prefactor_over_the_top_at_300_°C_per_s": "2.6e+13", "log10_rate_constant_per_s": {"rev-vdW-DF2": [4.4, 6.0, 7.2], "r²SCAN+rVV10": [2.9, 4.8, 6.1], "optB88-vdW": [5.0, 6.5, 7.6], "RPBE": [5.5, 6.9, 7.9], "range": [2.6, 2.1, 1.8], "range_without_RPBE": [2.1, 1.7, 1.5]}}, "backward": {"rev-vdW-DF2_zero_point_change_to_the_top_eV": -0.03, "rev-vdW-DF2_prefactor_over_the_top_at_300_°C_per_s": "1.4e+13", "log10_rate_constant_per_s": {"rev-vdW-DF2": [9.9, 10.5, 10.9], "r²SCAN+rVV10": [9.1, 9.8, 10.4], "optB88-vdW": [11.0, 11.4, 11.7], "RPBE": [10.8, 11.2, 11.5], "range": [1.9, 1.6, 1.3], "range_without_RPBE": [1.9, 1.6, 1.3]}}}, "in_rev-vdW-DF2": {"apart": {"SiIN(CH3)2*": "N to 1 Ti; Si to 1 Si and 2 Ti; I to 1 Ti", "N(CH3)2*": "N to 1 Si and 1 Ti", "SiI*": "Si to 1 Si and 2 Ti; I to 1 Ti"}, "along_the_path": {"before": {"eV_against_the_top_on_the_structures_mesh": -0.73, "parting_N5–Si10_Å": 1.83, "bonded": "N to 1 Ti; Si to 1 Si and 2 Ti; I to 1 Ti"}, "top": {"eV_against_the_top_on_the_structures_mesh": 0.0, "parting_N5–Si10_Å": 2.83, "bonded": "N to 1 Ti; Si to 1 Si and 1 Ti; I to 1 Ti"}, "after": {"eV_against_the_top_on_the_structures_mesh": -0.04, "parting_N5–Si10_Å": 3.4, "bonded": "N to 1 Ti; Si to 1 Si and 2 Ti; I to 1 Ti"}}, "at_the_top": {"bonds_to_the_slab_Å": {"N5–Ti(s)": [1.96], "Si10–Si(s)": [2.34], "Si10–Ti(s)": [2.58], "I11–Ti(s)": [2.76]}, "own_bonds_Å": {"C1–N5": 1.46, "N5–C6": 1.46, "Si10–I11": 2.85}, "bader_charge_e": -0.76, "bader_charges_e": {"C1": 0.31, "N5": -1.1, "C6": 0.33, "Si10": 0.11, "I11": -0.44}, "work_function_eV": {"clean": 4.59, "with_it": 4.43}, "d_band_centre_of_the_bonded_atoms_when_clean_eV": 1.03, "largest_move_of_a_slab_atom_Å": 0.4, "wavenumbers_cm-1": "89i 28 51 57 89 107 124 164 184 192 205 264 279 316 496 912 1021 1044 1091 1114 1209 1375 1398 1408 1420 1428 1438 2871 2877 2918 2922 2981 3009", "structure_Å": "C1 0.00 0.00 2.66; H2 0.78 -0.39 1.99; H3 -0.53 -0.87 3.10; H4 0.50 0.57 3.47; N5 -0.94 0.85 1.93; C6 -1.96 1.36 2.84; H7 -2.58 2.13 2.35; H8 -1.49 1.81 3.74; H9 -2.62 0.54 3.18; Si10 0.49 3.27 1.56; I11 2.91 4.42 2.53; Ti(s) -0.79 0.82 -0.02; Ti(s) -0.14 3.97 -0.83; Si(s) 1.49 1.97 -0.11; Ti(s) 3.01 4.18 -0.22"}}, "run_times": ["a search for a fragment's poses with the learned potential PET-MAD (75 atoms): 287 s on 16 vCPUs (Intel Xeon).", "a search for a step's saddles with the learned potential PET-MAD (75 atoms): 626 s on 16 vCPUs (Intel Xeon).", "rev-vdW-DF2 search for a saddle and its ends in our DFT code, with the learned potential PET-MAD choosing the steps, 2 runs (75 atoms): 210 to 261 s each on 16 vCPUs (AMD EPYC).", "rev-vdW-DF2 relaxation of a slab in our DFT code (64 atoms): 52 s on 16 vCPUs (Intel Xeon).", "rev-vdW-DF2 single point on a slab in our DFT code, with a search for lower electronic states, 3 runs (64 to 75 atoms): 60 to 227 s each on 16 vCPUs (AMD EPYC, Intel Xeon).", "r²SCAN+rVV10 single point on a slab in our DFT code, with a search for lower electronic states, 2 runs (64 to 75 atoms): 226 to 346 s each on 16 vCPUs (Intel Xeon).", "optB88-vdW single point on a slab in our DFT code, with a search for lower electronic states, 2 runs (64 to 75 atoms): 46 to 72 s each on 16 vCPUs (Intel Xeon).", "RPBE single point on a slab in our DFT code, with a search for lower electronic states, 2 runs (64 to 75 atoms): 32 to 94 s each on 16 vCPUs (Intel Xeon).", "searches for saddles and their ends with a learned potential, and not DFT (75 atoms): 26 s on one shared H100.", "rev-vdW-DF2 force constants of an adsorbate by finite differences in our DFT code, 2 runs (75 atoms): 330 to 518 s each on 16 vCPUs (AMD EPYC, Intel Xeon)."]}